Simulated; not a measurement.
{"formula": "TlBiTe2", "space_group": "R-3m", "property": "relaxed structure and ground state", "method": {"name": "revPBE", "program": "dft", "in_general": "The crystal is relaxed with density functional theory in a plane-wave PAW code, using revPBE, a GGA functional, with spin. DFT starts from a learned potential's guess (PET-MAD or PET-OMat) where that lies near the starting structure, and from the starting structure too where the guess goes far. A few collinear magnetic orders are tried wherever a moment survives, and the relaxation keeps the starting symmetry unless such an order lowers it. All this is at 0 K, for perfectly ordered crystals, without zero-point energy, spin–orbit coupling, a Hubbard U or long-range dispersion forces.", "caveats": ["Spin–orbit coupling, which is left out, may narrow or close this gap. In our tests on 266 insulators with bismuth, pooled over methods from PBE and r²SCAN to hybrids and G₀W₀, it took 0.45 eV off the gap in the median, and up to 1.7."]}, "values": {"volume_Å3_per_atom": 37.77, "density_g_per_cm3": 7.35, "formation_energy_eV_per_atom": -0.331, "band_gap_eV": 0.55, "least_direct_gap_eV": 0.61, "magnetic_order": "none"}, "structure": {"cell": {"a": 4.626, "c": 24.45}, "sites": [["Tl", "3a", 0, 0, 0], ["Bi", "3b", 0, 0, 0.5], ["Te", "6c", 0, 0, 0.2391]], "relaxed_in": "revPBE", "starting_structure": "a calculated one from the Materials Project", "before_relaxation": {"space_group": "R-3m", "cell": {"a": 4.553, "c": 23.891}, "sites": [["Tl", "3a", 0, 0, 0], ["Bi", "3b", 0, 0, 0.5], ["Te", "6c", 0, 0, 0.2407]]}}, "measured": ["Measured at an unlisted temperature: a = 4.527 Å and c = 23.118 Å (Hockings and White, Acta Crystallographica 14, 328, 1961; COD 2310403). The relaxed volume is 10.4% larger. Only the cell is compared, since that entry's coordinates are uncertain."], "notes_on_the_results": {"notes": ["Relaxed TlBiTe₂: space group R-3m, 4 atoms in the primitive cell, 37.77 Å³ per atom, 7.35 g/cm³", "Neighbours: Tl has 6 Te at 3.53 Å [TlTe₆ octahedron, angles 82 to 98°]. Bi has 6 Te at 3.20 Å [BiTe₆ octahedron]. Te has 3 Bi at 3.20 Å and 3 Tl at 3.53 Å.", "Formation energy: −0.331 eV per atom, from hcp Tl (space group P6_3/mmc), rhombohedral Bi (space group R-3m) and trigonal Te (space group P3_121).", "Magnetism: no moments survive from a start with parallel spins.", "Band gap (revPBE): 0.55 eV, indirect, from a point near k = (0.12, 0, 1.14) to Γ. The least direct gap is 0.61 eV, at Γ. Spin–orbit coupling, which is left out, may narrow or close this gap. In our tests on 266 insulators with bismuth, pooled over methods from PBE and r²SCAN to hybrids and G₀W₀, it took 0.45 eV off the gap in the median, and up to 1.7. Here k is in the reciprocal axes of the conventional cell."]}, "run_times": {"this_calculation": ["revPBE single point (4 atoms, 64 k-points, spin-polarised): 7 s on 4 vCPUs (AMD EPYC).", "revPBE relaxation, 2 runs (4 atoms): 14 s (256 k-points, 4 steps) and 15 s (196 k-points, 6 steps) on 4 vCPUs (AMD EPYC).", "revPBE single point with band energies, 3 runs (4 atoms, 196 k-points): from 5 s (bands at 24 k-points) to 10 s (bands at 99 k-points) on 4 vCPUs (AMD EPYC), summing to 20 s.", "Together these used 3.7 vCPU-minutes."]}}